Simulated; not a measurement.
{"formula": "Ba2RuAuN", "space_group": "P4/mmm", "property": "orbital make-up of the electronic states", "method": {"name": "r²SCAN+rVV10, with Löwdin's projections of the states", "program": "our DFT code", "known_error": "In our tests on 61 crystals, our DFT code and VASP agreed within 0.05 eV on a centre and 1 point on a share nine times in ten, but another choice of orbitals often changes a share by 10 to 60% of itself, and typically moves a centre by 0.1 eV, or by 0.3 for an early metal's d and 0.7 for a metal's p."}, "notes": ["Our DFT code projects the states on free atoms' orbitals, made orthogonal by Löwdin's method, and our own script averages over energy, so counts and shares are approximate.", "A shell's centre is the mean energy of the middle 80% of its filled states, over all its element's atoms, and its marks are the means around their 10% and 90% points. Its count includes its share of the bonds, so a formally empty shell has one too.", "What a shell has below the lowest energy that is counted, as in the 2s bands of N, O and F, is left out, so its count can be short.", "Energies are from the Fermi level, and states are counted down to −12 eV, or −17 for Ba 5p. A shell may have gaps between its marks, so its centre is a mean and needn't be a level. Weight in a distant band can pull a mark far out, and the centre too.", "Densities of states are of both spins, and are converged to about 5%, except beside narrow peaks and in dips. Those at the Fermi level are averaged over about 0.1 eV, so beside a steep edge they take in its tail.", "The rest of the states lies in shells that aren't named, such as most elements' outer s, or in no orbital, as between the atoms. Most metals' empty p shells aren't projected on, so their neighbours' counts and shares take in part of that weight.", "The empty d shell of Ba is projected on for the shares, and not for the counts.", "The d shell of Ba is wide enough to take in part of the neighbours' states, so its weight at the Fermi level can be too high.", "These states are calculated without spin–orbit coupling, which would split Au 5d and Ba 5p."], "values": {"filled_shells": {"Ba 5p": {"electrons_per_atom": 6.0, "centre_eV": -13.49, "lower_mark_eV": -14.1, "upper_mark_eV": -12.6}, "Ru 4d": {"electrons_per_atom": 7.2, "centre_eV": -1.74, "lower_mark_eV": -4.8, "upper_mark_eV": -0.7}, "Au 5d": {"electrons_per_atom": 9.8, "centre_eV": -4.38, "lower_mark_eV": -4.6, "upper_mark_eV": -4.1}, "N 2p": {"electrons_per_atom": 4.2, "centre_eV": -3.99, "lower_mark_eV": -6.0, "upper_mark_eV": -1.8}}, "states_at_the_fermi_level_per_eV_per_atom": 0.39, "mean_states_per_eV_per_atom_in_ranges_from_the_fermi_level": {"−1.5 to 0 eV": 0.91, "−0.3 to 0 eV": 0.33, "0 to 0.3 eV": 0.41, "0 to 1.5 eV": 0.48}, "shares_at_the_fermi_level_percent": {"Ba 5d": 44, "Ru 4d": 30, "N 2p": 11, "Au 5d": 1, "the rest": 14}, "states_at_the_fermi_level_per_eV_per_atom_of_its_element": {"Ba 5d": 0.43, "Ru 4d": 0.59, "Au 5d": 0.024, "N 2p": 0.21}}, "structure": {"cell": {"a": 5.701, "c": 3.779}, "sites": [["Ba", "2e", 0, 0.5, 0.5], ["Ru", "1a", 0, 0, 0], ["Au", "1c", 0.5, 0.5, 0], ["N", "1b", 0, 0, 0.5]], "relaxed_in": "r²SCAN+rVV10", "starting_structure": "a calculated one from the Alexandria database"}, "ground_state": {"method": "r²SCAN+rVV10", "program": "our DFT code", "energy_above_hull_meV_per_atom": 51, "magnetic_order": "none"}, "notes_on_the_results": {"notes": ["Within 1.5 eV of the Fermi level the density of states, per eV and atom and averaged over about 0.1 eV, is highest (1.97) at −1.25 eV. It stays above half of that from −1.53 to −0.83 eV, which reaches beyond those 1.5 eV. Within 1.5 eV of the Fermi level it is lowest (0.26) at −0.40 eV."]}, "run_times": {"this_property": ["Our DFT code, r²SCAN+rVV10 single point with density of states, 2 runs (5 atoms, 324 k-points, 2,448-point k-mesh for the density of states): 27 to 32 s each on 4 vCPUs (AMD EPYC).", "Of these, the runs added for the analysis of the shells (methods run: r²SCAN+rVV10) used 1.8 vCPU-minutes.", "Of these, the runs added for the analysis of the Fermi level (methods run: r²SCAN+rVV10) used 2.1 vCPU-minutes.", "A calculation may also rest on runs that weren't added for it."]}}